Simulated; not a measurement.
{"formula": "NiMn2Se4", "space_group": "Fd-3m", "property": "orbital make-up of the electronic states", "method": {"name": "r²SCAN, with Löwdin's projections of the states", "program": "our DFT code", "known_error": "In our tests on 61 crystals, our DFT code and VASP agreed within 0.05 eV on a centre and 1 point on a share nine times in ten, but another choice of orbitals often changes a share by 10 to 60% of itself, and typically moves a centre by 0.1 eV, or by 0.3 for an early metal's d and 0.7 for a metal's p."}, "notes": ["Our DFT code projects the states on free atoms' orbitals, made orthogonal by Löwdin's method, and our own script averages over energy, so counts and shares are approximate.", "A shell's centre is the mean energy of the middle 80% of its filled states, over all its element's atoms, and its marks are the means around their 10% and 90% points. Its count includes its share of the bonds, so a formally empty shell has one too.", "Energies are from the Fermi level, and states are counted down to −12 eV, or −17 for Se 4p. A shell may have gaps between its marks, so its centre is a mean and needn't be a level. Weight in a distant band can pull a mark far out, and the centre too.", "Densities of states are of both spins, and are converged to about 5%, except beside narrow peaks and in dips. Those at the Fermi level are averaged over about 0.1 eV, so beside a steep edge they take in its tail.", "The rest of the states lies in shells that aren't named, such as most elements' outer s, or in no orbital, as between the atoms. Most metals' empty p shells aren't projected on, so their neighbours' counts and shares take in part of that weight.", "These states are calculated without spin–orbit coupling, which would split Se 4p.", "The remaining notes are on the crystal's structure and ground state.", "Without a U, r²SCAN can turn an insulating sulfide or selenide with moments into a metal, as r²SCAN did GaV₄S₈ in our tests, though most such metals had no gap in HSE06 either.", "r²SCAN can give a metal moments that are too large, or that the real one lacks, and can choose the wrong order."], "caution": "The crystal's structure or ground state is in some doubt; see the notes after the results.", "values": {"filled_shells": {"Ni 3d": {"electrons_per_atom": 8.7, "centre_eV": -2.21, "lower_mark_eV": -4.2, "upper_mark_eV": -0.8}, "Mn 3d": {"electrons_per_atom": 5.3, "centre_eV": -3.57, "lower_mark_eV": -4.9, "upper_mark_eV": -1.7}, "Se 4p": {"electrons_per_atom": 4.7, "centre_eV": -3.57, "lower_mark_eV": -5.6, "upper_mark_eV": -1.2}}, "states_at_the_fermi_level_per_eV_per_atom": 0.48, "mean_states_per_eV_per_atom_in_ranges_from_the_fermi_level": {"−1.5 to 0 eV": 0.59, "−0.3 to 0 eV": 0.3, "0 to 0.3 eV": 0.52, "0 to 1.5 eV": 0.53}, "shares_at_the_fermi_level_percent": {"Se 4p": 45, "Ni 3d": 35, "Mn 3d": 15, "the rest": 6}, "states_at_the_fermi_level_per_eV_per_atom_of_its_element": {"Ni 3d": 1.16, "Mn 3d": 0.25, "Se 4p": 0.37}}, "structure": {"origin_choice": 2, "cell": {"a": 10.392}, "sites": [["Ni", "8a", 0.125, 0.125, 0.125], ["Mn", "16d", 0.5, 0.5, 0.5], ["Se", "32e", 0.2543, 0.2543, 0.2543]], "relaxed_in": "r²SCAN", "starting_structure": "a calculated one from the Alexandria database"}, "ground_state": {"method": "r²SCAN", "program": "our DFT code", "energy_above_hull_meV_per_atom": 15, "magnetic_order": "ferrimagnetic"}, "notes_on_the_results": {"notes": ["Within 1.5 eV of the Fermi level the density of states, per eV and atom and averaged over about 0.1 eV, is highest (1.04) at −1.35 eV. Within 1.5 eV of the Fermi level it is lowest (0.26) at −0.20 eV.", "The remaining notes are on the crystal's structure and ground state.", "Learned potentials relaxed some other structures of this formula and put them higher, and DFT didn't calculate them, so one may still be lower."]}, "run_times": {"this_property": ["Our DFT code, r²SCAN single point with density of states (14 atoms, 6×6×6 k-mesh, 11×11×11 k-mesh for the density of states, spin-polarised): 39 s on 16 vCPUs (AMD EPYC)."]}}